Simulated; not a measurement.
{"formula": "Nb3Mn2Fe", "space_group": "P4/mmm", "property": "plasma frequency and Fermi velocity", "method": {"name": "r²SCAN", "program": "The DFT code and BoltzTraP2 26.3.1", "known_error": "In our tests on 28 metals, its plasma frequencies missed the measured ones by 13% in the median and were mostly too high, most of all in the magnets Fe and FeSn, at 1.7 and 2.6 times the measured."}, "notes": ["BoltzTraP2 interpolated the bands from 3641 irreducible k-points. The sums over the Fermi surface are at 300 K, without spin–orbit coupling. The plasma frequency is Drude's, unscreened. All electrons are taken to have one mean free path λ, which isn't calculated. Correlations that make electrons heavier are left out.", "These are the figures of the magnetic order that is given, and can change much with that order.", "The remaining notes are on the crystal's structure and ground state.", "r²SCAN puts the magnetic metals Cr, Fe and Co too low in energy beside many of their compounds, so one that has been made can seem unstable, most of all where that element is among its competing phases.", "r²SCAN can give a metal moments that are too large, or that the real one lacks, and can choose the wrong order."], "structure": {"cell": {"a": 3.055, "c": 9.197}, "sites": [["Nb", "1a", 0, 0, 0], ["Nb", "2g", 0, 0, 0.3314], ["Mn", "2h", 0.5, 0.5, 0.1657], ["Fe", "1d", 0.5, 0.5, 0.5]], "relaxed_in": "r²SCAN", "starting_structure": "a calculated one from the Alexandria database"}, "values": {"plasma_frequency_eV": 4.13, "rms_fermi_velocity_1e5_m_per_s": 3.81, "resistivity_times_mean_free_path_1e-16_ohm_m2": 13.3, "lowest_plasma_frequency_eV": 3.93, "highest_plasma_frequency_eV": 4.22, "resistivity_times_mean_free_path_along_best_axis_1e-16_ohm_m2": 13.0, "resistivity_times_mean_free_path_along_worst_axis_1e-16_ohm_m2": 14.2, "spin_polarisation_of_current_percent": -13}, "ground_state": {"method": "r²SCAN", "program": "dft", "energy_above_hull_meV_per_atom": 81, "magnetic_order": "ferromagnetic"}, "notes_on_the_results": {"notes": ["The plasma frequency is 4.22 eV in the ab plane and 3.93 along c, with a root mean square of 4.13.", "The resistivity times λ is 13.0 × 10⁻¹⁶ Ω m² in the ab plane and 14.2 along c, with a harmonic mean of 13.3.", "The mean plasma frequency is 2.73 eV for the majority spin and 3.10 eV for the minority spin, which add in squares. In these sums the two spins have 0.49 and 0.15 states per eV and atom, with root-mean-square velocities of 2.87 and 5.94 × 10⁵ m/s. With one relaxation time, the current's spin polarisation is 13%, in favour of the minority spin."]}, "run_times": {"this_property": ["r²SCAN single point with band energies (6 atoms, 1,024 k-points, bands at 98 k-points, spin-polarised): 32 s on 4 vCPUs (AMD EPYC).", "r²SCAN single point with band energies, 13 runs (6 atoms, 1,024 k-points, spin-polarised): from 11 s (bands at 216 k-points) to 22 s (bands at 729 k-points) on 16 vCPUs (AMD EPYC), summing to 3.7 min.", "BoltzTraP2, band interpolation and Boltzmann transport, 4 runs (6 atoms, 13 bands): from 9 s (98 irreducible k-points) to 21 s (1,397 irreducible k-points) on 4 vCPUs (AMD EPYC), summing to 50 s.", "BoltzTraP2, band interpolation and Boltzmann transport (6 atoms, 13 bands, 3,641 irreducible k-points): 94 s on 32 vCPUs (AMD EPYC).", "Together these used 1.9 vCPU-hours."]}}